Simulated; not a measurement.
{"formula": "CaLaCrMoO6", "space_group": "Pc", "property": "band gap and magnetic moments under pressure", "method": {"name": "r²SCAN+U (U = 1 eV on Cr and 2.7 eV on Mo), from cells of slightly less and more volume with the shape and atoms relaxed, at 0 K", "program": "dft", "known_error": "In our tests of r²SCAN on nine mostly stiff crystals without moments, the gap's dE/d ln V was on average 1.0 eV from the measured one and its dE/dP 7 meV per GPa, though a soft crystal's error per GPa can be many times that, and those tests say nothing of a magnet's slopes."}, "notes": ["The remaining notes are on the crystal's structure and ground state.", "The gap in r²SCAN+U may be too narrow, but a U on Mo or W can also open a gap in a crystal that is really a metal.", "r²SCAN+U can choose the wrong magnetic order, or give one to a crystal that really has none."], "caution": "Some of these results are doubtful; see the notes after them.", "values": {"gap_slope_with_pressure_meV_per_GPa": -2.5, "gap_slope_with_log_volume_eV": 0.47, "least_direct_gap_slope_with_log_volume_eV": 0.61, "log_moment_slope_with_log_volume": 0.33, "hydrostatic_bulk_modulus_GPa": 186}, "structure": {"cell": {"a": 5.518, "b": 5.595, "c": 9.573, "beta": 125.93}, "sites": [["Ca", "2a", 0, 0.2031, 0], ["La", "2a", 0.4812, 0.286, 0.5042], ["Cr", "2a", 0.7375, 0.2502, 0.2511], ["Mo", "2a", 0.2393, 0.2497, 0.7524], ["O", "2a", 0.0643, 0.0364, 0.2905], ["O", "2a", 0.402, 0.4585, 0.2086], ["O", "2a", 0.4889, 0.0307, 0.7067], ["O", "2a", 0.5761, 0.2661, 1.0029], ["O", "2a", 0.9111, 0.2274, 0.4996], ["O", "2a", 0.9853, 0.4639, 0.7997]], "relaxed_in": "r²SCAN+U (U = 1 eV on Cr and 2.7 eV on Mo)", "starting_structure": "a calculated one from the Materials Project"}, "ground_state": {"method": "r²SCAN+U", "program": "dft", "energy_above_hull_meV_per_atom": 19, "band_gap_eV": 1.32, "magnetic_order": "ferrimagnetic"}, "notes_on_the_results": {"notes": ["With 2% less and more volume (steps of 0.02 in ln V), and the shape and atoms relaxed, in the same magnetic order, the pressure changes by +3.88 and −3.56 GPa, which is a bulk modulus of 186 GPa. Each 1% of volume changes a by 0.30%, b by 0.36% and c by 0.33%, and the angles too.", "The r²SCAN+U gap changes by −12 meV when squeezed and by +7 meV when stretched, so dE/d ln V is 0.47 eV and dE/dP is −2.5 meV per GPa. The two sides differ, so that slope is rough.", "The least direct gap changes by −13 meV when squeezed and by +11 meV when stretched, so its dE/d ln V is 0.61 eV and its dE/dP is −3.3 meV per GPa.", "The integral of the spin density's size, which is 0.49 μB per atom, changes by −0.66% when squeezed and by +0.65% when stretched, so d ln m/d ln V is 0.33. The net moment doesn't change.", "A slope of under 1 eV in the volume is within the method's error, so even its sign is unsure."]}, "run_times": {"this_property": ["r²SCAN+U relaxation in a fixed cell, 7 runs (20 atoms, 160 k-points, spin-polarised): from 73 s (4 steps) to 2.6 min (6 steps) on 16 vCPUs (AMD EPYC), summing to 14 min.", "r²SCAN+U single point with band energies, 3 runs (20 atoms, 160 k-points, spin-polarised): from 52 s (bands at 48 k-points) to 63 s (bands at 68 k-points) on 16 vCPUs (AMD EPYC), summing to 2.8 min.", "Together these used 4.5 vCPU-hours."]}}